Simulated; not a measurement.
{"formula": "K4Ru2H7P4O18", "space_group": "P2_1/c", "property": "relaxed structure and formation energy", "method": {"name": "r²SCAN", "program": "dft", "known_error": "On oxides and halides in our tests, it missed measured formation enthalpies by 0.07 eV per atom and volumes by 1% on average. Its competing phases and elements may have used any of our builds. Put on one zero, their energies agreed within 0.13 meV per atom in nine of ten, but about one magnetic run in fifty ended in another state."}, "notes": ["The hull is built from a list of measured and predicted phases of these elements, in the same method. Most of those were relaxed by a learned potential and then loosely by DFT, which in a few left the potential's cell as it was.", "In our tests the cohesive energies of 22 transition metals missed by 0.4 eV per atom on average, and a compound carries its elements' errors in proportion.", "The formation energy leaves out zero-point energy, which matters with so much hydrogen.", "A label such as K1 counts that element's sites, in the structure's order.", "The formation energy is relative to bcc K, hcp Ru, H₂ molecules, black P (measured enthalpies usually start from red P or else from white P, which lies higher) and O₂ molecules.", "Our list of phases has no other structure of this formula, so none was compared.", "The calculation leaves out spin–orbit coupling, which is strong on Ru, and can change or remove the moments, and with them the order and any gap.", "r²SCAN can choose the wrong magnetic order, or give one to a crystal that really has none."], "caution": "Some of these results are doubtful; see the notes after them.", "structure": {"cell": {"a": 9.085, "b": 9.352, "c": 13.566, "beta": 131.17}, "sites": [["K", "4e", 0.1307, 0.1212, 0.2784], ["K", "4e", 0.2884, 0.7298, 0.1548], ["Ru", "4e", 0.392, 0.0329, 0.8923], ["H", "2a", 0, 0, 0], ["H", "4e", 0.0489, 0.095, 0.6296], ["H", "4e", 0.2239, 0.1207, 0.6306], ["H", "4e", 0.4798, 0.1333, 0.5972], ["P", "4e", 0.2518, 0.135, 0.0358], ["P", "4e", 0.3256, 0.7122, 0.9289], ["O", "4e", 0.0796, 0.1134, 0.0321], ["O", "4e", 0.1667, 0.645, 0.9186], ["O", "4e", 0.1796, 0.0623, 0.6676], ["O", "4e", 0.1845, 0.1022, 0.8989], ["O", "4e", 0.2537, 0.6593, 0.3346], ["O", "4e", 0.3165, 0.2097, 0.5756], ["O", "4e", 0.3986, 0.5961, 0.8847], ["O", "4e", 0.4201, 0.0291, 0.1351], ["O", "4e", 0.5, 0.7367, 0.5698]], "relaxed_in": "r²SCAN", "before_relaxation": {"source": "a calculated one from the Materials Project", "space_group": "P2_1/c", "cell": {"a": 9.23, "b": 9.413, "c": 13.879, "beta": 131.08}, "sites": [["K", "4e", 0.1257, 0.1224, 0.2814], ["K", "4e", 0.2901, 0.7256, 0.1522], ["Ru", "4e", 0.3939, 0.0362, 0.8932], ["H", "2a", 0, 0, 0], ["H", "4e", 0.054, 0.1018, 0.6311], ["H", "4e", 0.2298, 0.1266, 0.6333], ["H", "4e", 0.4885, 0.1283, 0.6009], ["P", "4e", 0.2554, 0.1328, 0.0374], ["P", "4e", 0.3207, 0.7144, 0.9229], ["O", "4e", 0.0827, 0.1118, 0.0319], ["O", "4e", 0.1584, 0.6525, 0.9108], ["O", "4e", 0.1832, 0.0673, 0.6685], ["O", "4e", 0.1893, 0.1038, 0.9019], ["O", "4e", 0.2573, 0.6576, 0.3307], ["O", "4e", 0.3246, 0.2132, 0.5817], ["O", "4e", 0.3894, 0.5934, 0.8797], ["O", "4e", 0.4167, 0.0212, 0.1319], ["O", "4e", 0.4958, 0.7397, 0.5627]]}}, "values": {"formation_energy_eV_per_atom": -1.863, "energy_above_hull_meV_per_atom": 10, "cohesive_energy_eV_per_atom": 4.64, "band_gap_eV": 0.52, "gap_is_direct": true, "least_direct_gap_eV": 0.52, "density_g_per_cm3": 2.98, "volume_Å3_per_atom": 12.4, "magnetic_order": "ferromagnetic", "kind_of_order_is_decided_in_this_method": false, "net_moment_μB_per_formula_unit": 3.0, "dimensions_of_bonding": 3, "is_polar": false, "nearest_neighbours_Å": {"H–O": 0.98, "P–O": 1.49, "Ru–O": 2.03, "K–O": 2.73}, "neighbours": {"K1": "9 O at 2.74 to 3.29 Å [1 more O at 3.48 Å]", "K2": "9 O at 2.73 to 3.12 Å", "Ru": "5 O (1 at 2.03, 3 at 2.05 and 1 at 2.31 Å) and 1 Ru at 2.29 Å", "H1": "2 O at 1.19 Å (180° apart)", "H2 and H3": "1 O at 0.98 to 0.99 Å, facing 1 O at 1.67 Å (O–H···O 173 to 175°)", "H4": "1 O at 1.02 Å, facing 1 O at 1.49 Å (O–H···O 171°)", "P1 and P2": "4 O at 1.49 to 1.58 Å", "O1": "1 H at 1.19 Å, 1 P at 1.55 Å and 2 K at 2.93 and 3.06 Å", "O2": "1 P at 1.49 Å and 3 K (1 at 2.73, 1 at 3.02 and 1 at 3.12 Å)", "O3": "2 H at 0.98 and 0.99 Å (108° apart), 1 Ru at 2.31 Å and 1 K at 2.95 Å", "O4, O5 and O9": "1 P at 1.55 to 1.56 Å, 1 Ru at 2.03 to 2.05 Å (P–O–Ru 118 to 123°) and 2 K at 2.74 to 3.05 Å", "O6": "1 H at 1.49 Å (bonded to another atom), 1 P at 1.53 Å and 2 K at 3.05 and 3.29 Å", "O7": "1 H at 1.02 Å, 1 P at 1.58 Å and 2 K at 2.74 and 3.04 Å", "O8": "1 P at 1.56 Å, 1 Ru at 2.05 Å (P–O–Ru 119°) and 2 K at 2.95 and 3.12 Å"}, "shortest_distances_of_other_pairs_Å": {"K–P": 3.3, "K–Ru": 3.65}, "lowest_mixture_of_other_formulas": [{"formula": "KH2PO4", "space_group": "Fdd2", "share_of_atoms": 0.8, "formation_energy_eV_per_atom": -1.964, "structure_is_from": "the Materials Project"}, {"formula": "RuO2", "space_group": "P4_2/mnm", "share_of_atoms": 0.107, "formation_energy_eV_per_atom": -1.193, "structure_is_from": "the Materials Project"}, {"formula": "KPO3", "space_group": "P2_1/c", "share_of_atoms": 0.071, "formation_energy_eV_per_atom": -2.45, "structure_is_from": "the Materials Project"}, {"formula": "Ru", "share_of_atoms": 0.021}], "energy_above_that_mixture_meV_per_atom": 10}, "measured": ["Measured: volume 12.46 Å³/atom (diffraction)."], "notes_on_the_results": {"notes": ["DFT reaches this structure both by itself and after a learned potential has taken the relaxation's first steps. No distortion of lower symmetry was looked for, except any that an order of spins or orbitals brings, so the crystal may be unstable against one.", "The lowest orders that were compared lie within 1 meV per magnetic atom of each other, so in this method the crystal would order only below about 10 K, if at all, unless other pairs of spins couple more strongly.", "Through its 5 O, Ru shares corners with 4 P. Through its 4 O, each P shares corners with 2 Ru. That count leaves out K.", "The relaxed crystal is itself among the listed phases, one from the Materials Project, and the Materials Project or the COD lists a sample in its space group.", "The magnetic order is undecided, since the lowest states are too close to rank with confidence.", "The band gap is direct, at Γ. Both edges of the gap belong to the minority spin.", "Without a U, the gap in r²SCAN of a compound with moments on an open d shell can be several times too narrow."]}, "run_times": {"relaxation_and_ground_state": ["The learned potential PET-MAD, first guess at the structure, which DFT may not use (70 atoms): 22 s on 4 vCPUs (AMD EPYC).", "r²SCAN single point, 17 runs: from 13 s (70 atoms, 24 k-points, light settings) to 78 s (70 atoms, 64 k-points, spin-polarised) on 16 vCPUs (AMD EPYC), summing to 13 min.", "r²SCAN relaxation, 2 runs (70 atoms, spin-polarised, 8 steps): 43 s (12 k-points) and 75 s (24 k-points) on 16 vCPUs (AMD EPYC).", "r²SCAN single point, 3 runs (70 atoms, 24 k-points, spin-polarised, light settings): 5.8 to 7.1 min each on 16 vCPUs (AMD EPYC), summing to 19 min.", "r²SCAN single point with band energies, 2 runs (70 atoms, 54 k-points, spin-polarised): 74 s (bands at 22 k-points) and 93 s (bands at 46 k-points) on 16 vCPUs (AMD EPYC).", "Together these used 9.8 vCPU-hours."]}}